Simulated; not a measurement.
{"material": "ErSi on 4H-SiC(000-1)", "family": "contacts to silicon carbide", "design": {"semiconductor": "4H-SiC", "face": "(000-1)", "contact": "ErSi"}, "name": "ErSi on 4H-SiC(000-1)", "semiconductor": "4H-SiC", "semiconductor_face": "(000-1)", "contact": "ErSi", "contact_structure": "CrB type", "contact_space_group": "Cmcm", "spin": "none, so any magnetic order is left out", "terminating_element": null, "segregated_element": null, "method": "Periodic cells of alternating semiconductor and contact, each with two interfaces and its own orientation of the contact, which takes the strain. The learned potential PET-MAD chose each cell's endings and arrangement. Our DFT code then relaxed all but the semiconductor's middle in r²SCAN (PAW, 480 eV). A barrier joins r²SCAN's Fermi level to the bulk's HSE06 band edges through the electrostatic potential in that middle, with spin–orbit coupling in the valence edge. It is the named face's, and the interface energy is the mean of that face's and the opposite one's. The interface energy is against the bulk semiconductor and the strained contact, whose strain energy is the learned potential's, at the chemical potentials given, which are in the middle of any range that is left free, and against the pure element for any added atoms. That with no reservoir has each cell at the potentials that favour it least, of those that the two crystals allow. A relaxation has settled once its forces are under 0.12 eV/Å and the next step promises under 0.03 eV, or once they are under 0.35 eV/Å and two steps have gained under 0.03 eV.", "check_against_measurements": {"summary": "This method failed its comparison with measurements on such contacts. Against 8 published barriers of cleanly laid or reacted contacts on bare 6H-SiC, it was 0.39 eV off (root mean square), and 0.18 eV too high on average. Seven more, on oxygen-covered 3C-SiC, were 0.71 eV too low. Over all 15, the difference between two contacts was 0.51 eV off, which is worse than the 0.41 eV of predicting none, and had the right sign in only 12 of 23 pairs that differ by 0.2 eV or more. Most compounds, and interface energies, are unchecked. The calculated gaps are 0.11 to 0.14 eV under the measured ones in Hara's thesis (Kyoto University). So these values are this method's, and aren't known to be a real contact's.", "properties": {}}, "known_limit": "Where our DFT code holds a lanthanide's 4f shell in the core, it uses pslibrary's PAW files with an added f projector. That projector was set by agreement with VASP, so a repeat in VASP isn't wholly independent.", "notes": ["on this polar face the barrier is rough, as the potential's slope in the semiconductor's middle is followed in a straight line to the face", "the 4f electrons of Er are held in the core, as for a trivalent atom", "every interface is clean and at 0 K; the search lets the outer 3 to 4 Å of each crystal mix, which for a reactive metal can take up most or all of the contact, as that may be only 11 Å thick", "the search is short and can miss the lowest arrangement, and the barriers have no image lowering or band bending", "the k-mesh is shifted to leave out the zone's centre, so states at a band's very edge aren't sampled; a negative barrier means that the Fermi level lies in the band, and its size is rough", "VASP supplied the band edges' small steps from the k-mesh to the true extrema, and the spin–orbit shift", "the learned potential was given Y in place of Er", "the search could add or remove outer atoms, so the element that meets the contact needn't be the one that usually ends this face"], "electron_barrier_eV": 2.2, "hole_barrier_eV": 0.93, "hse06_band_gap_eV": 3.14, "interface_energy_J_per_m2": 1.98, "interface_energy_with_no_reservoir_J_per_m2": 2.02, "values_are": "means over the cells", "cells_without_a_result": 0, "barrier_standard_error_eV": 0.14, "barrier_standard_error_is": "from the 0.27 eV by which such a contact's cells usually scatter", "chemical_potentials_against_the_elements_eV": {"Si": -0.36, "C": -0.36, "Er": -1.45}, "cells": [{"contact_face": "(001)", "contact_strains_percent": [2.5, -2.8], "area_angstrom2": 65.5, "formula": "C66Er24Si89", "electron_barrier_eV": 2.23, "hole_barrier_eV": 0.91, "interface_energy_J_per_m2": 2.25, "rough_electron_barrier_at_the_opposite_face_eV": 0.65, "k_mesh": [4, 4, 1], "largest_force_eV_per_angstrom": 0.099, "relaxation_settled": true, "thickest_mixed_layer_angstrom": 0.0, "contact_atoms": 48, "contact_atoms_over_3.6_angstrom_from_the_semiconductors": 32, "structure_from_the_learned_potential": {"lattice_angstrom": [[6.152, 5.327, 0.0], [-6.152, 5.327, 0.0], [-2.063, 1.216, 36.787]], "species": ["Er", "Si", "Si", "Er", "Er", "Si", "Si", "Er", "Er", "Si", "Si", "Er", "C", "C", "Si", "Si", "Si", "Si", "C", "C", "C", "C", "C", "Si", "C", "C", "Si", "C", "Si", "Si", "Si", "Si", "Si", "Si", "Si", "Si", "Si", "Si", "C", "C", "C", "C", "C", "C", "C", "C", "Si", "Si", "Si", "Si", "Si", "Si", "Si", "Si", "C", "C", "C", "C", "C", "C", "C", "C", "Si", "Si", "Si", "Si", "Si", "Si", "Si", "Si", "C", "C", "C", "C", "C", "C", "C", "C", "Si", "Si", "Si", "Si", "Si", "Si", "Si", "Si", "C", "C", "C", "C", "C", "C", "C", "C", "Si", "Si", "Si", "Si", "Si", "Si", "Si", "Si", "C", "C", "C", "C", "C", "C", "C", "C", "Si", "Si", "Si", "Si", "Si", "Si", "Si", "Si", "C", "C", "C", "C", "C", "C", "C", "C", "Si", "Si", "Si", "Si", "Si", "Si", "Si", "Si", "C", "C", "C", "C", "C", "C", "C", "C", "Si", "Si", "Si", "Er", "Si", "Er", "Er", "Er", "Er", "Er", "Si", "Si", "Si", "Er", "Er", "Er", "Si", "Si", "Si", "Er", "Er", "Er", "Si", "Si", "Si", "Er", "Er", "Er", "Si", "Si", "Si", "Er", "Er", "Er", "Si", "Si", "Si"], "cartesian_positions_angstrom": [[-2.134, 5.344, -12.316], [-2.145, 8.423, -12.4], [-4.233, 3.012, -12.47], [-6.17, 5.354, -12.144], [1.924, 5.331, -12.259], [-0.145, 3.05, -11.976], [4.17, 4.569, -10.088], [-0.149, 7.634, -10.442], [-3.883, 7.668, -10.311], [-3.478, 4.891, -9.871], [-0.078, 4.732, -10.089], [-2.658, 2.059, -10.271], [-1.738, 5.852, -9.815], [1.434, 5.907, -9.885], [-1.567, 6.159, -7.944], [1.52, 6.157, -8.024], [-3.113, 3.62, -7.8], [-0.002, 3.585, -7.895], [-0.01, 7.079, -7.366], [-3.063, 7.117, -7.323], [3.058, 7.099, -7.396], [0.013, 1.767, -7.348], [-1.538, 4.433, -7.206], [-4.574, 6.132, -7.849], [1.558, 4.437, -7.259], [-4.645, 4.427, -7.131], [-0.006, 8.927, -7.866], [4.647, 4.446, -7.146], [4.623, 6.143, -7.897], [3.146, 3.62, -7.827], [0.004, 1.78, -5.379], [1.543, 4.441, -5.357], [-4.626, 4.435, -5.285], [-3.072, 7.113, -5.362], [4.621, 4.442, -5.293], [3.071, 7.104, -5.395], [-1.535, 4.439, -5.329], [-0.003, 7.101, -5.399], [-4.612, 6.227, -4.733], [3.073, 3.552, -4.721], [-3.074, 3.542, -4.725], [-1.537, 6.221, -4.744], [-0.004, 8.86, -4.706], [4.613, 6.233, -4.743], [0.007, 3.549, -4.736], [1.538, 6.221, -4.761], [-4.614, 6.215, -2.832], [3.076, 3.552, -2.832], [-3.076, 3.552, -2.832], [-1.538, 6.215, -2.832], [0.0, 8.879, -2.832], [4.614, 6.215, -2.832], [0.0, 3.552, -2.832], [1.538, 6.215, -2.832], [-3.076, 5.327, -2.209], [-1.538, 7.991, -2.209], [-1.538, 2.664, -2.209], [0.0, 5.327, -2.209], [1.538, 7.991, -2.209], [0.0, 0.0, -2.209], [1.538, 2.664, -2.209], [3.076, 5.327, -2.209], [-3.076, 5.327, -0.315], [-1.538, 7.991, -0.315], [-1.538, 2.664, -0.315], [0.0, 5.327, -0.315], [1.538, 7.991, -0.315], [0.0, 0.0, -0.315], [1.538, 2.664, -0.315], [3.076, 5.327, -0.315], [-4.614, 6.215, 0.315], [3.076, 3.552, 0.315], [-3.076, 3.552, 0.315], [-1.538, 6.215, 0.315], [0.0, 8.879, 0.315], [4.614, 6.215, 0.315], [0.0, 3.552, 0.315], [1.538, 6.215, 0.315], [-4.614, 6.215, 2.203], [3.076, 3.552, 2.203], [-3.076, 3.552, 2.203], [-1.538, 6.215, 2.203], [0.0, 8.879, 2.203], [4.614, 6.215, 2.203], [0.0, 3.552, 2.203], [1.538, 6.215, 2.203], [0.0, 1.776, 2.826], [1.538, 4.44, 2.826], [-4.614, 4.44, 2.826], [-3.076, 7.103, 2.826], [4.614, 4.44, 2.826], [3.076, 7.103, 2.826], [-1.538, 4.44, 2.826], [0.0, 7.103, 2.826], [0.0, 1.772, 4.724], [1.541, 4.445, 4.728], [-4.618, 4.435, 4.727], [-3.079, 7.102, 4.726], [4.62, 4.435, 4.728], [3.079, 7.103, 4.727], [-1.543, 4.443, 4.728], [-0.001, 7.104, 4.731], [-4.615, 6.207, 5.349], [3.081, 3.552, 5.348], [-3.084, 3.55, 5.353], [-1.542, 6.221, 5.358], [0.002, 8.871, 5.372], [4.615, 6.208, 5.35], [-0.001, 3.553, 5.336], [1.54, 6.225, 5.36], [-0.001, 3.549, 7.221], [3.08, 3.552, 7.243], [-3.084, 3.552, 7.252], [-4.614, 6.191, 7.25], [4.611, 6.196, 7.251], [-1.542, 6.225, 7.26], [1.541, 6.234, 7.263], [0.002, 8.876, 7.285], [1.543, 2.653, 7.807], [-1.546, 2.656, 7.816], [0.004, 5.332, 7.828], [3.059, 5.321, 7.857], [-3.064, 5.317, 7.866], [-0.002, 10.64, 7.878], [-1.541, 8.001, 7.915], [1.542, 8.005, 7.947], [1.542, 2.598, 9.687], [-1.546, 2.608, 9.701], [0.008, 5.332, 9.716], [3.042, 5.342, 9.776], [-3.045, 5.342, 9.792], [-0.007, 0.016, 9.815], [-1.553, 7.983, 9.857], [1.557, 7.992, 9.918], [0.003, 3.51, 10.208], [4.593, 6.2, 10.319], [-4.603, 6.198, 10.324], [3.006, 3.544, 10.392], [-1.515, 6.207, 10.407], [1.521, 6.207, 10.458], [-2.989, 3.553, 10.469], [-0.018, 8.887, 10.541], [-0.002, 3.408, 12.036], [2.661, 3.778, 12.258], [-2.486, 3.933, 12.353], [-0.101, 6.437, 12.411], [-0.113, 9.338, 12.488], [3.996, 6.4, 12.607], [-4.258, 6.339, 12.669], [1.928, 8.828, 14.642], [-2.125, 8.833, 14.66], [-0.122, 3.518, 14.726], [-2.142, 5.806, 14.768], [1.927, 5.813, 14.772], [-0.126, 0.496, 14.825], [-0.11, 6.562, 16.695], [3.976, 6.561, 16.685], [-4.198, 6.557, 16.676], [-0.106, 9.592, 16.673], [-2.173, 4.268, 16.653], [1.949, 4.269, 16.65], [-0.115, 3.533, 18.628], [3.986, 3.534, 18.642], [1.947, 8.863, 18.642], [-0.111, 0.493, 18.649], [-2.16, 5.825, 18.658], [1.936, 5.822, 18.657], [-0.106, 6.569, 20.601], [3.993, 6.57, 20.593], [-4.217, 6.567, 20.594], [-0.099, 9.598, 20.582], [-2.158, 4.271, 20.593], [1.917, 4.28, 20.594], [-0.16, 3.53, 22.599], [3.966, 3.511, 22.494], [1.988, 8.848, 22.581], [-0.116, 0.503, 22.539], [-2.162, 5.822, 22.531], [1.964, 5.869, 22.564]]}, "structure_relaxed_in_r2scan": {"lattice_angstrom": [[6.152, 5.327, 0.0], [-6.152, 5.327, 0.0], [-2.164, 1.25, 36.527]], "species": ["Er", "Si", "Si", "Er", "Er", "Si", "Si", "Er", "Er", "Si", "Si", "Er", "C", "C", "Si", "Si", "Si", "Si", "C", "C", "C", "C", "C", "Si", "C", "C", "Si", "C", "Si", "Si", "Si", "Si", "Si", "Si", "Si", "Si", "Si", "Si", "C", "C", "C", "C", "C", "C", "C", "C", "Si", "Si", "Si", "Si", "Si", "Si", "Si", "Si", "C", "C", "C", "C", "C", "C", "C", "C", "Si", "Si", "Si", "Si", "Si", "Si", "Si", "Si", "C", "C", "C", "C", "C", "C", "C", "C", "Si", "Si", "Si", "Si", "Si", "Si", "Si", "Si", "C", "C", "C", "C", "C", "C", "C", "C", "Si", "Si", "Si", "Si", "Si", "Si", "Si", "Si", "C", "C", "C", "C", "C", "C", "C", "C", "Si", "Si", "Si", "Si", "Si", "Si", "Si", "Si", "C", "C", "C", "C", "C", "C", "C", "C", "Si", "Si", "Si", "Si", "Si", "Si", "Si", "Si", "C", "C", "C", "C", "C", "C", "C", "C", "Si", "Si", "Si", "Er", "Si", "Er", "Er", "Er", "Er", "Er", "Si", "Si", "Si", "Er", "Er", "Er", "Si", "Si", "Si", "Er", "Er", "Er", "Si", "Si", "Si", "Er", "Er", "Er", "Si", "Si", "Si", "Er", "Er", "Er", "Si", "Si", "Si"], "cartesian_positions_angstrom": [[-2.188, 5.411, -12.257], [-2.222, 8.402, -12.318], [-4.308, 3.015, -12.374], [-6.165, 5.376, -12.118], [1.874, 5.348, -12.218], [-0.221, 3.11, -12.028], [4.135, 4.576, -10.335], [-0.216, 7.657, -10.428], [-4.057, 7.734, -10.332], [-3.488, 4.962, -9.869], [-0.123, 4.772, -10.121], [-2.77, 2.042, -10.228], [-1.755, 5.861, -9.779], [1.366, 5.953, -9.862], [-1.564, 6.162, -7.91], [1.503, 6.16, -8.0], [-3.114, 3.628, -7.798], [0.001, 3.582, -7.906], [-0.012, 7.068, -7.304], [-3.057, 7.11, -7.276], [3.06, 7.104, -7.379], [0.025, 1.762, -7.365], [-1.534, 4.422, -7.197], [-4.56, 6.13, -7.844], [1.561, 4.428, -7.262], [-4.639, 4.424, -7.125], [0.022, 8.896, -7.904], [4.645, 4.442, -7.203], [4.63, 6.153, -7.96], [3.144, 3.595, -7.885], [0.009, 1.776, -5.382], [1.548, 4.439, -5.362], [-4.625, 4.432, -5.285], [-3.069, 7.112, -5.352], [4.623, 4.44, -5.335], [3.071, 7.103, -5.397], [-1.532, 4.434, -5.328], [-0.003, 7.094, -5.384], [-4.612, 6.224, -4.725], [3.079, 3.554, -4.723], [-3.071, 3.539, -4.719], [-1.537, 6.216, -4.728], [-0.007, 8.863, -4.707], [4.616, 6.227, -4.751], [0.011, 3.546, -4.735], [1.542, 6.217, -4.75], [-4.614, 6.215, -2.832], [3.076, 3.552, -2.832], [-3.076, 3.552, -2.832], [-1.538, 6.215, -2.832], [0.0, 8.879, -2.832], [4.614, 6.215, -2.832], [0.0, 3.552, -2.832], [1.538, 6.215, -2.832], [-3.076, 5.327, -2.209], [-1.538, 7.991, -2.209], [-1.538, 2.664, -2.209], [0.0, 5.327, -2.209], [1.538, 7.991, -2.209], [0.0, 0.0, -2.209], [1.538, 2.664, -2.209], [3.076, 5.327, -2.209], [-3.076, 5.327, -0.315], [-1.538, 7.991, -0.315], [-1.538, 2.664, -0.315], [0.0, 5.327, -0.315], [1.538, 7.991, -0.315], [0.0, 0.0, -0.315], [1.538, 2.664, -0.315], [3.076, 5.327, -0.315], [-4.614, 6.215, 0.315], [3.076, 3.552, 0.315], [-3.076, 3.552, 0.315], [-1.538, 6.215, 0.315], [0.0, 8.879, 0.315], [4.614, 6.215, 0.315], [0.0, 3.552, 0.315], [1.538, 6.215, 0.315], [-4.614, 6.215, 2.203], [3.076, 3.552, 2.203], [-3.076, 3.552, 2.203], [-1.538, 6.215, 2.203], [0.0, 8.879, 2.203], [4.614, 6.215, 2.203], [0.0, 3.552, 2.203], [1.538, 6.215, 2.203], [0.0, 1.776, 2.826], [1.538, 4.44, 2.826], [-4.614, 4.44, 2.826], [-3.076, 7.103, 2.826], [4.614, 4.44, 2.826], [3.076, 7.103, 2.826], [-1.538, 4.44, 2.826], [0.0, 7.103, 2.826], [0.016, 1.771, 4.728], [1.554, 4.442, 4.729], [-4.599, 4.436, 4.728], [-3.062, 7.099, 4.729], [4.633, 4.435, 4.729], [3.092, 7.102, 4.729], [-1.528, 4.436, 4.73], [0.014, 7.103, 4.73], [-4.596, 6.21, 5.354], [3.095, 3.549, 5.347], [-3.065, 3.547, 5.357], [-1.521, 6.211, 5.352], [0.023, 8.874, 5.359], [4.632, 6.209, 5.351], [0.017, 3.55, 5.345], [1.556, 6.221, 5.357], [0.034, 3.544, 7.237], [3.107, 3.546, 7.241], [-3.054, 3.549, 7.26], [-4.582, 6.198, 7.257], [4.647, 6.201, 7.25], [-1.51, 6.206, 7.251], [1.571, 6.228, 7.258], [0.041, 8.878, 7.264], [1.574, 2.656, 7.847], [-1.511, 2.658, 7.837], [0.044, 5.324, 7.848], [3.096, 5.322, 7.855], [-3.038, 5.315, 7.874], [0.032, 10.642, 7.878], [-1.496, 7.988, 7.852], [1.572, 7.994, 7.937], [1.587, 2.605, 9.743], [-1.501, 2.623, 9.722], [0.067, 5.322, 9.741], [3.099, 5.33, 9.754], [-3.022, 5.344, 9.799], [0.043, 0.02, 9.806], [-1.476, 7.952, 9.745], [1.591, 7.977, 9.9], [0.044, 3.524, 10.291], [4.647, 6.205, 10.351], [-4.564, 6.202, 10.376], [3.133, 3.528, 10.322], [-1.471, 6.2, 10.37], [1.585, 6.192, 10.515], [-2.981, 3.554, 10.45], [0.018, 8.885, 10.471], [-0.204, 3.372, 12.116], [3.444, 3.42, 12.144], [-2.662, 3.862, 12.36], [-0.25, 6.337, 12.432], [-0.206, 9.168, 12.4], [3.619, 6.366, 12.466], [-4.411, 6.452, 12.71], [1.727, 8.926, 14.589], [-2.269, 8.9, 14.695], [-0.363, 3.57, 14.709], [-2.32, 5.9, 14.778], [1.747, 5.878, 14.724], [-0.331, 0.577, 14.745], [-0.27, 6.605, 16.657], [3.797, 6.597, 16.634], [-4.393, 6.618, 16.615], [-0.27, 9.655, 16.619], [-2.361, 4.32, 16.623], [1.764, 4.302, 16.581], [-0.285, 3.589, 18.556], [3.826, 3.595, 18.56], [1.778, 8.925, 18.555], [-0.284, 0.574, 18.558], [-2.326, 5.876, 18.57], [1.777, 5.874, 18.566], [-0.264, 6.564, 20.464], [3.836, 6.579, 20.467], [-4.378, 6.575, 20.465], [-0.249, 9.591, 20.446], [-2.327, 4.261, 20.477], [1.76, 4.279, 20.464], [-0.31, 3.578, 22.433], [3.813, 3.565, 22.329], [1.8, 8.894, 22.424], [-0.266, 0.528, 22.359], [-2.32, 5.874, 22.378], [1.821, 5.912, 22.383]]}}, {"contact_face": "(111)", "contact_strains_percent": [-0.6, -5.6], "area_angstrom2": 57.4, "formula": "C63Er20Si83", "electron_barrier_eV": 2.31, "hole_barrier_eV": 0.83, "interface_energy_J_per_m2": 1.84, "rough_electron_barrier_at_the_opposite_face_eV": 1.16, "k_mesh": [6, 4, 1], "largest_force_eV_per_angstrom": 0.116, "relaxation_settled": true, "thickest_mixed_layer_angstrom": 0.0, "contact_atoms": 40, "contact_atoms_over_3.6_angstrom_from_the_semiconductors": 24, "structure_from_the_learned_potential": {"lattice_angstrom": [[4.614, 2.664, 0.0], [-7.689, 7.991, 0.0], [5.304, -1.681, 37.027]], "species": ["Er", "Er", "Si", "Si", "Si", "Si", "Er", "Er", "Er", "Er", "Si", "Si", "Si", "Si", "Si", "Si", "Si", "Si", "Si", "C", "C", "C", "C", "C", "C", "C", "Si", "Si", "Si", "Si", "Si", "Si", "Si", "C", "C", "C", "C", "C", "C", "C", "Si", "Si", "Si", "Si", "Si", "Si", "Si", "C", "C", "C", "C", "C", "C", "C", "Si", "Si", "Si", "Si", "Si", "Si", "Si", "C", "C", "C", "C", "C", "C", "C", "Si", "Si", "Si", "Si", "Si", "Si", "Si", "C", "C", "C", "C", "C", "C", "C", "Si", "Si", "Si", "Si", "Si", "Si", "Si", "C", "C", "C", "C", "C", "C", "C", "Si", "Si", "Si", "Si", "Si", "Si", "Si", "C", "C", "C", "C", "C", "C", "C", "Si", "Si", "Si", "Si", "Si", "Si", "Si", "C", "C", "C", "C", "C", "C", "C", "Si", "Si", "Si", "Si", "Si", "Si", "Si", "C", "C", "C", "C", "C", "C", "C", "Si", "Si", "Er", "Er", "Er", "Er", "Si", "Si", "Si", "Si", "Er", "Er", "Er", "Er", "Si", "Si", "Si", "Si", "Er", "Er", "Er", "Er", "Si", "Si", "Si", "Si", "Er", "Er"], "cartesian_positions_angstrom": [[1.329, 2.997, -15.604], [-4.83, 5.661, -15.492], [-6.248, 8.148, -15.477], [-0.052, 5.51, -15.36], [-2.386, 9.341, -13.738], [-0.748, 4.062, -13.544], [-0.678, 1.218, -13.441], [-2.211, 6.508, -13.185], [-5.117, 8.771, -12.904], [-3.376, 3.444, -12.736], [1.306, 3.244, -12.716], [-5.039, 5.927, -12.509], [4.578, 2.672, -10.487], [-1.529, 2.639, -10.462], [1.517, 2.715, -10.412], [-0.072, 5.311, -10.394], [-3.103, 5.361, -10.401], [-1.465, 8.041, -10.346], [-4.547, 7.914, -10.3], [-6.137, 8.878, -9.867], [-3.093, 3.544, -9.849], [-3.032, 8.908, -9.779], [-1.56, 6.248, -9.767], [-0.037, 3.55, -9.765], [3.069, 3.559, -9.766], [-4.578, 6.204, -9.621], [1.545, 0.89, -7.909], [-3.083, 3.545, -7.908], [-3.062, 8.894, -7.867], [-0.01, 3.55, -7.879], [3.075, 3.553, -7.884], [-1.547, 6.225, -7.86], [-4.602, 6.212, -7.784], [-1.552, 4.44, -7.273], [-4.613, 9.768, -7.272], [0.005, 1.772, -7.274], [1.534, 4.443, -7.273], [-6.15, 7.121, -7.243], [0.004, 7.085, -7.24], [-3.065, 7.124, -7.224], [0.002, 1.776, -5.364], [-6.154, 7.114, -5.344], [-4.617, 9.769, -5.361], [0.003, 7.093, -5.344], [-3.068, 7.113, -5.335], [1.537, 4.442, -5.364], [-1.544, 4.439, -5.361], [1.538, 0.894, -4.723], [-4.613, 6.215, -4.726], [-3.078, 8.888, -4.72], [-3.074, 3.549, -4.722], [-1.538, 6.212, -4.719], [3.075, 3.554, -4.734], [-0.002, 3.553, -4.735], [1.538, 0.888, -2.832], [-4.614, 6.215, -2.832], [-3.076, 8.879, -2.832], [-3.076, 3.552, -2.832], [-1.538, 6.215, -2.832], [3.076, 3.552, -2.832], [0.0, 3.552, -2.832], [-4.614, 7.991, -2.209], [-3.076, 5.327, -2.209], [-1.538, 7.991, -2.209], [-1.538, 2.664, -2.209], [0.0, 5.327, -2.209], [0.0, 0.0, -2.209], [1.538, 2.664, -2.209], [-4.614, 7.991, -0.315], [-3.076, 5.327, -0.315], [-1.538, 7.991, -0.315], [-1.538, 2.664, -0.315], [0.0, 5.327, -0.315], [0.0, 0.0, -0.315], [1.538, 2.664, -0.315], [1.538, 0.888, 0.315], [-4.614, 6.215, 0.315], [-3.076, 8.879, 0.315], [-3.076, 3.552, 0.315], [-1.538, 6.215, 0.315], [3.076, 3.552, 0.315], [0.0, 3.552, 0.315], [1.538, 0.888, 2.203], [-4.614, 6.215, 2.203], [-3.076, 8.879, 2.203], [-3.076, 3.552, 2.203], [-1.538, 6.215, 2.203], [3.076, 3.552, 2.203], [0.0, 3.552, 2.203], [0.0, 1.776, 2.826], [-6.152, 7.103, 2.826], [-4.614, 9.767, 2.826], [0.0, 7.103, 2.826], [-3.076, 7.103, 2.826], [1.538, 4.44, 2.826], [-1.538, 4.44, 2.826], [-0.002, 1.776, 4.729], [-6.148, 7.101, 4.725], [-4.614, 9.77, 4.724], [0.002, 7.104, 4.728], [-3.076, 7.104, 4.725], [1.534, 4.438, 4.732], [-1.538, 4.435, 4.726], [1.538, 0.885, 5.349], [-4.61, 6.218, 5.359], [-3.078, 8.883, 5.347], [-3.076, 3.548, 5.355], [-1.538, 6.212, 5.342], [3.075, 3.552, 5.359], [-0.004, 3.548, 5.366], [-6.141, 8.872, 7.241], [-1.538, 6.207, 7.233], [-3.082, 8.886, 7.241], [-3.076, 3.542, 7.256], [3.077, 3.557, 7.259], [-4.607, 6.217, 7.265], [-0.018, 3.544, 7.275], [-1.55, 7.985, 7.816], [1.54, 2.647, 7.847], [-0.004, 5.332, 7.859], [-3.062, 5.315, 7.862], [0.011, 0.01, 7.869], [-4.609, 8.004, 7.877], [-1.559, 2.651, 7.901], [-1.557, 7.986, 9.708], [1.56, 2.67, 9.732], [-0.045, 5.314, 9.771], [-3.083, 5.356, 9.781], [-3.086, 10.624, 9.783], [-4.552, 7.976, 9.812], [-1.53, 2.618, 9.856], [-4.625, 6.201, 10.276], [-0.005, 3.546, 10.317], [-3.099, 3.553, 10.43], [-1.537, 6.244, 10.421], [-3.034, 8.896, 10.435], [3.062, 3.502, 10.447], [-6.136, 8.875, 10.47], [0.952, 6.004, 12.269], [-5.601, 8.616, 12.342], [-5.474, 5.756, 12.4], [0.888, 3.184, 12.468], [4.072, 2.641, 12.688], [-1.9, 5.387, 12.746], [-3.532, 7.757, 13.213], [-1.764, 2.528, 13.435], [2.044, 3.728, 15.112], [-4.18, 6.365, 15.047], [0.642, 6.219, 15.166], [-5.56, 8.883, 15.196], [-2.239, 8.427, 15.818], [-0.623, 3.137, 15.967], [-2.058, 5.619, 15.958], [4.097, 2.947, 16.054], [-2.794, 4.146, 17.798], [-4.35, 9.474, 17.828], [1.966, 3.993, 18.074], [-4.204, 6.641, 17.979], [-0.868, 6.208, 18.601], [0.673, 0.89, 18.686], [-0.72, 3.393, 18.9], [-2.262, 8.712, 18.801], [-1.459, 1.922, 20.728], [-3.012, 7.247, 20.585], [-4.376, 9.758, 20.827], [-2.883, 4.411, 20.745]]}, "structure_relaxed_in_r2scan": {"lattice_angstrom": [[4.614, 2.664, 0.0], [-7.689, 7.991, 0.0], [5.353, -1.705, 36.845]], "species": ["Er", "Er", "Si", "Si", "Si", "Si", "Er", "Er", "Er", "Er", "Si", "Si", "Si", "Si", "Si", "Si", "Si", "Si", "Si", "C", "C", "C", "C", "C", "C", "C", "Si", "Si", "Si", "Si", "Si", "Si", "Si", "C", "C", "C", "C", "C", "C", "C", "Si", "Si", "Si", "Si", "Si", "Si", "Si", "C", "C", "C", "C", "C", "C", "C", "Si", "Si", "Si", "Si", "Si", "Si", "Si", "C", "C", "C", "C", "C", "C", "C", "Si", "Si", "Si", "Si", "Si", "Si", "Si", "C", "C", "C", "C", "C", "C", "C", "Si", "Si", "Si", "Si", "Si", "Si", "Si", "C", "C", "C", "C", "C", "C", "C", "Si", "Si", "Si", "Si", "Si", "Si", "Si", "C", "C", "C", "C", "C", "C", "C", "Si", "Si", "Si", "Si", "Si", "Si", "Si", "C", "C", "C", "C", "C", "C", "C", "Si", "Si", "Si", "Si", "Si", "Si", "Si", "C", "C", "C", "C", "C", "C", "C", "Si", "Si", "Er", "Er", "Er", "Er", "Si", "Si", "Si", "Si", "Er", "Er", "Er", "Er", "Si", "Si", "Si", "Si", "Er", "Er", "Er", "Er", "Si", "Si", "Si", "Si", "Er", "Er"], "cartesian_positions_angstrom": [[1.274, 2.996, -15.524], [-4.871, 5.669, -15.449], [-6.287, 8.139, -15.424], [-0.07, 5.535, -15.272], [-2.471, 9.328, -13.688], [-0.778, 4.076, -13.449], [-0.698, 1.233, -13.389], [-2.266, 6.506, -13.179], [-5.189, 8.77, -12.901], [-3.394, 3.464, -12.683], [1.304, 3.265, -12.689], [-5.098, 5.965, -12.582], [4.591, 2.678, -10.519], [-1.511, 2.613, -10.482], [1.534, 2.705, -10.39], [-0.071, 5.295, -10.358], [-3.082, 5.363, -10.414], [-1.465, 8.037, -10.368], [-4.524, 7.911, -10.349], [-6.123, 8.877, -9.86], [-3.078, 3.533, -9.875], [-3.022, 8.9, -9.788], [-1.546, 6.242, -9.76], [-0.032, 3.534, -9.756], [3.075, 3.545, -9.752], [-4.57, 6.196, -9.643], [1.556, 0.888, -7.912], [-3.079, 3.539, -7.915], [-3.05, 8.894, -7.881], [-0.01, 3.545, -7.874], [3.084, 3.548, -7.882], [-1.541, 6.226, -7.859], [-4.592, 6.211, -7.807], [-1.551, 4.438, -7.274], [-4.602, 9.764, -7.268], [0.013, 1.769, -7.267], [1.537, 4.438, -7.272], [-6.138, 7.117, -7.247], [0.012, 7.087, -7.245], [-3.06, 7.121, -7.229], [0.008, 1.773, -5.361], [-6.148, 7.113, -5.35], [-4.61, 9.766, -5.362], [0.007, 7.093, -5.347], [-3.067, 7.112, -5.342], [1.54, 4.441, -5.364], [-1.544, 4.437, -5.36], [1.543, 0.892, -4.725], [-4.61, 6.214, -4.729], [-3.071, 8.886, -4.723], [-3.072, 3.547, -4.725], [-1.535, 6.212, -4.725], [3.078, 3.552, -4.736], [0.0, 3.553, -4.738], [1.538, 0.888, -2.832], [-4.614, 6.215, -2.832], [-3.076, 8.879, -2.832], [-3.076, 3.552, -2.832], [-1.538, 6.215, -2.832], [3.076, 3.552, -2.832], [0.0, 3.552, -2.832], [-4.614, 7.991, -2.209], [-3.076, 5.327, -2.209], [-1.538, 7.991, -2.209], [-1.538, 2.664, -2.209], [0.0, 5.327, -2.209], [0.0, 0.0, -2.209], [1.538, 2.664, -2.209], [-4.614, 7.991, -0.315], [-3.076, 5.327, -0.315], [-1.538, 7.991, -0.315], [-1.538, 2.664, -0.315], [0.0, 5.327, -0.315], [0.0, 0.0, -0.315], [1.538, 2.664, -0.315], [1.538, 0.888, 0.315], [-4.614, 6.215, 0.315], [-3.076, 8.879, 0.315], [-3.076, 3.552, 0.315], [-1.538, 6.215, 0.315], [3.076, 3.552, 0.315], [0.0, 3.552, 0.315], [1.538, 0.888, 2.203], [-4.614, 6.215, 2.203], [-3.076, 8.879, 2.203], [-3.076, 3.552, 2.203], [-1.538, 6.215, 2.203], [3.076, 3.552, 2.203], [0.0, 3.552, 2.203], [0.0, 1.776, 2.826], [-6.152, 7.103, 2.826], [-4.614, 9.767, 2.826], [0.0, 7.103, 2.826], [-3.076, 7.103, 2.826], [1.538, 4.44, 2.826], [-1.538, 4.44, 2.826], [-0.001, 1.777, 4.731], [-6.149, 7.103, 4.728], [-4.615, 9.77, 4.726], [0.002, 7.104, 4.73], [-3.075, 7.106, 4.726], [1.536, 4.44, 4.733], [-1.539, 4.438, 4.726], [1.539, 0.886, 5.354], [-4.609, 6.219, 5.361], [-3.079, 8.886, 5.35], [-3.074, 3.552, 5.357], [-1.539, 6.215, 5.344], [3.075, 3.552, 5.362], [-0.004, 3.551, 5.365], [-6.143, 8.878, 7.246], [-1.539, 6.212, 7.234], [-3.079, 8.889, 7.242], [-3.074, 3.548, 7.257], [3.076, 3.562, 7.261], [-4.607, 6.221, 7.264], [-0.016, 3.551, 7.271], [-1.549, 7.991, 7.829], [1.537, 2.654, 7.862], [-0.004, 5.34, 7.862], [-3.062, 5.321, 7.872], [0.009, 0.014, 7.877], [-4.607, 8.011, 7.887], [-1.555, 2.657, 7.911], [-1.549, 7.996, 9.711], [1.56, 2.676, 9.742], [-0.042, 5.326, 9.762], [-3.081, 5.364, 9.784], [-3.083, 10.632, 9.778], [-4.552, 7.981, 9.811], [-1.531, 2.628, 9.858], [-4.62, 6.209, 10.307], [-0.009, 3.566, 10.348], [-3.098, 3.559, 10.44], [-1.53, 6.255, 10.429], [-3.031, 8.904, 10.442], [3.063, 3.506, 10.462], [-6.14, 8.881, 10.481], [0.928, 5.966, 12.267], [-5.605, 8.582, 12.346], [-5.474, 5.725, 12.398], [0.913, 3.15, 12.45], [4.07, 2.635, 12.623], [-1.915, 5.359, 12.666], [-3.516, 7.758, 13.197], [-1.755, 2.518, 13.414], [2.031, 3.725, 15.1], [-4.189, 6.363, 15.019], [0.636, 6.229, 15.103], [-5.545, 8.89, 15.152], [-2.24, 8.424, 15.8], [-0.625, 3.123, 15.939], [-2.036, 5.62, 15.871], [4.115, 2.951, 16.014], [-2.835, 4.13, 17.739], [-4.372, 9.466, 17.783], [1.976, 3.986, 18.039], [-4.205, 6.64, 17.92], [-0.894, 6.202, 18.498], [0.665, 0.882, 18.618], [-0.704, 3.391, 18.805], [-2.256, 8.709, 18.739], [-1.463, 1.906, 20.646], [-3.044, 7.223, 20.51], [-4.361, 9.752, 20.765], [-2.888, 4.389, 20.637]]}}, {"contact_face": "(001)", "contact_strains_percent": [-0.5, -6.1], "area_angstrom2": 41.0, "formula": "C45Er14Si61", "electron_barrier_eV": 2.17, "hole_barrier_eV": 0.96, "interface_energy_J_per_m2": 2.01, "rough_electron_barrier_at_the_opposite_face_eV": 1.07, "k_mesh": [6, 4, 1], "largest_force_eV_per_angstrom": 0.117, "relaxation_settled": true, "thickest_mixed_layer_angstrom": 0.0, "contact_atoms": 28, "contact_atoms_over_3.6_angstrom_from_the_semiconductors": 18, "structure_from_the_learned_potential": {"lattice_angstrom": [[4.614, 2.664, 0.0], [-6.152, 5.327, 0.0], [2.599, -2.686, 37.884]], "species": ["Er", "Er", "Si", "Si", "Si", "Si", "Er", "Er", "Si", "Si", "Si", "Si", "Si", "Si", "C", "C", "C", "C", "C", "Si", "Si", "Si", "Si", "Si", "C", "C", "C", "C", "C", "Si", "Si", "Si", "Si", "Si", "C", "C", "C", "C", "C", "Si", "Si", "Si", "Si", "Si", "C", "C", "C", "C", "C", "Si", "Si", "Si", "Si", "Si", "C", "C", "C", "C", "C", "Si", "Si", "Si", "Si", "Si", "C", "C", "C", "C", "C", "Si", "Si", "Si", "Si", "Si", "C", "C", "C", "C", "C", "Si", "Si", "Si", "Si", "Si", "C", "C", "C", "C", "C", "Si", "Si", "Si", "Si", "Si", "C", "C", "C", "C", "C", "Si", "Si", "Si", "Er", "Er", "Er", "Si", "Si", "Er", "Er", "Er", "Si", "Si", "Er", "Er", "Si", "Si", "Er", "Er", "Si", "Si"], "cartesian_positions_angstrom": [[0.686, 1.633, -15.163], [-2.412, 4.29, -15.153], [-2.556, 7.336, -15.148], [0.511, 4.656, -15.094], [-3.42, 5.99, -12.968], [-0.566, 3.564, -13.125], [2.479, 3.781, -12.977], [-0.689, 6.534, -13.008], [0.648, 1.639, -12.301], [-3.119, 5.35, -10.463], [-1.517, 2.694, -10.44], [0.052, 5.284, -10.426], [0.027, 0.061, -10.377], [1.472, 2.614, -10.276], [-1.528, 6.219, -9.882], [3.051, 3.551, -9.822], [-3.062, 3.574, -9.804], [-0.018, 3.558, -9.712], [-4.596, 6.194, -9.654], [-1.532, 6.218, -7.911], [-3.073, 3.562, -7.895], [3.072, 3.558, -7.877], [-0.01, 3.557, -7.841], [-4.603, 6.204, -7.809], [-1.548, 4.454, -7.264], [-3.06, 7.11, -7.26], [1.541, 4.449, -7.265], [-4.615, 4.421, -7.252], [-0.007, 1.774, -7.247], [-0.003, 1.777, -5.346], [-4.614, 4.43, -5.35], [-3.067, 7.108, -5.351], [1.541, 4.443, -5.355], [-1.544, 4.446, -5.355], [1.541, 0.887, -4.732], [-3.074, 3.55, -4.725], [-1.538, 6.216, -4.722], [3.075, 3.553, -4.723], [-0.001, 3.556, -4.73], [1.538, 0.888, -2.832], [-3.076, 3.552, -2.832], [-1.538, 6.215, -2.832], [3.076, 3.552, -2.832], [0.0, 3.552, -2.832], [-3.076, 5.327, -2.209], [-1.538, 2.664, -2.209], [0.0, 5.327, -2.209], [0.0, 0.0, -2.209], [1.538, 2.664, -2.209], [-3.076, 5.327, -0.315], [-1.538, 2.664, -0.315], [0.0, 5.327, -0.315], [0.0, 0.0, -0.315], [1.538, 2.664, -0.315], [1.538, 0.888, 0.315], [-3.076, 3.552, 0.315], [-1.538, 6.215, 0.315], [3.076, 3.552, 0.315], [0.0, 3.552, 0.315], [1.538, 0.888, 2.203], [-3.076, 3.552, 2.203], [-1.538, 6.215, 2.203], [3.076, 3.552, 2.203], [0.0, 3.552, 2.203], [0.0, 1.776, 2.826], [-4.614, 4.44, 2.826], [-3.076, 7.103, 2.826], [1.538, 4.44, 2.826], [-1.538, 4.44, 2.826], [-0.004, 1.774, 4.725], [-4.612, 4.441, 4.724], [-3.075, 7.103, 4.726], [1.538, 4.438, 4.725], [-1.537, 4.439, 4.724], [1.535, 0.891, 5.348], [-3.075, 3.548, 5.353], [-1.534, 6.215, 5.352], [3.072, 3.55, 5.362], [0.0, 3.55, 5.353], [1.527, 0.887, 7.24], [0.001, 3.548, 7.245], [-3.074, 3.546, 7.246], [-1.531, 6.218, 7.25], [3.075, 3.548, 7.265], [-3.082, 5.329, 7.828], [0.001, 0.002, 7.868], [0.008, 5.311, 7.872], [-1.53, 2.668, 7.875], [1.524, 2.659, 7.883], [-3.044, 5.363, 9.709], [-1.523, 2.622, 9.779], [-0.033, 5.331, 9.783], [1.547, 2.646, 9.802], [4.589, 2.652, 9.797], [-3.072, 3.564, 10.316], [-1.539, 6.212, 10.338], [-4.602, 6.18, 10.389], [3.064, 3.539, 10.391], [-0.005, 3.554, 10.503], [-2.96, 4.024, 12.121], [-4.276, 6.168, 12.317], [-0.672, 3.417, 12.452], [2.11, 3.808, 12.607], [-1.28, 6.44, 12.712], [0.264, 1.604, 14.68], [0.006, 4.586, 14.758], [3.146, 1.998, 14.891], [-2.923, 4.277, 14.883], [-1.063, 6.504, 16.803], [2.0, 3.848, 16.772], [-3.993, 6.172, 16.789], [-0.893, 3.463, 16.744], [0.212, 1.631, 18.781], [-2.855, 4.286, 18.754], [3.117, 1.982, 18.788], [0.05, 4.636, 18.77], [-1.073, 6.506, 20.761], [2.003, 3.847, 20.771], [-3.98, 6.156, 20.76], [-0.898, 3.49, 20.751]]}, "structure_relaxed_in_r2scan": {"lattice_angstrom": [[4.614, 2.664, 0.0], [-6.152, 5.327, 0.0], [2.656, -2.693, 37.691]], "species": ["Er", "Er", "Si", "Si", "Si", "Si", "Er", "Er", "Si", "Si", "Si", "Si", "Si", "Si", "C", "C", "C", "C", "C", "Si", "Si", "Si", "Si", "Si", "C", "C", "C", "C", "C", "Si", "Si", "Si", "Si", "Si", "C", "C", "C", "C", "C", "Si", "Si", "Si", "Si", "Si", "C", "C", "C", "C", "C", "Si", "Si", "Si", "Si", "Si", "C", "C", "C", "C", "C", "Si", "Si", "Si", "Si", "Si", "C", "C", "C", "C", "C", "Si", "Si", "Si", "Si", "Si", "C", "C", "C", "C", "C", "Si", "Si", "Si", "Si", "Si", "C", "C", "C", "C", "C", "Si", "Si", "Si", "Si", "Si", "C", "C", "C", "C", "C", "Si", "Si", "Si", "Er", "Er", "Er", "Si", "Si", "Er", "Er", "Er", "Si", "Si", "Er", "Er", "Si", "Si", "Er", "Er", "Si", "Si"], "cartesian_positions_angstrom": [[0.644, 1.668, -15.12], [-2.45, 4.29, -15.096], [-2.576, 7.367, -15.101], [0.481, 4.669, -15.058], [-3.436, 6.002, -12.961], [-0.645, 3.518, -13.119], [2.424, 3.767, -12.972], [-0.718, 6.557, -13.006], [0.604, 1.598, -12.353], [-3.12, 5.348, -10.458], [-1.507, 2.687, -10.452], [0.084, 5.278, -10.479], [0.034, 0.053, -10.387], [1.489, 2.61, -10.306], [-1.52, 6.209, -9.889], [3.065, 3.548, -9.801], [-3.046, 3.573, -9.803], [-0.002, 3.554, -9.728], [-4.59, 6.199, -9.658], [-1.526, 6.216, -7.917], [-3.061, 3.561, -7.896], [3.076, 3.554, -7.88], [-0.002, 3.559, -7.861], [-4.597, 6.206, -7.819], [-1.535, 4.453, -7.259], [-3.053, 7.107, -7.253], [1.545, 4.447, -7.261], [-4.608, 4.424, -7.252], [0.0, 1.778, -7.247], [-0.002, 1.777, -5.352], [-4.612, 4.43, -5.354], [-3.063, 7.106, -5.352], [1.543, 4.443, -5.358], [-1.537, 4.447, -5.357], [1.542, 0.887, -4.734], [-3.071, 3.552, -4.727], [-1.534, 6.215, -4.72], [3.077, 3.552, -4.724], [0.002, 3.555, -4.73], [1.538, 0.888, -2.832], [-3.076, 3.552, -2.832], [-1.538, 6.215, -2.832], [3.076, 3.552, -2.832], [0.0, 3.552, -2.832], [-3.076, 5.327, -2.209], [-1.538, 2.664, -2.209], [0.0, 5.327, -2.209], [0.0, 0.0, -2.209], [1.538, 2.664, -2.209], [-3.076, 5.327, -0.315], [-1.538, 2.664, -0.315], [0.0, 5.327, -0.315], [0.0, 0.0, -0.315], [1.538, 2.664, -0.315], [1.538, 0.888, 0.315], [-3.076, 3.552, 0.315], [-1.538, 6.215, 0.315], [3.076, 3.552, 0.315], [0.0, 3.552, 0.315], [1.538, 0.888, 2.203], [-3.076, 3.552, 2.203], [-1.538, 6.215, 2.203], [3.076, 3.552, 2.203], [0.0, 3.552, 2.203], [0.0, 1.776, 2.826], [-4.614, 4.44, 2.826], [-3.076, 7.103, 2.826], [1.538, 4.44, 2.826], [-1.538, 4.44, 2.826], [-0.005, 1.774, 4.729], [-4.614, 4.439, 4.729], [-3.077, 7.102, 4.732], [1.536, 4.436, 4.729], [-1.539, 4.439, 4.73], [1.533, 0.89, 5.352], [-3.077, 3.547, 5.355], [-1.536, 6.214, 5.354], [3.07, 3.55, 5.363], [-0.002, 3.549, 5.355], [1.52, 0.884, 7.248], [-0.002, 3.549, 7.251], [-3.079, 3.546, 7.254], [-1.536, 6.217, 7.254], [3.073, 3.546, 7.268], [-3.084, 5.329, 7.836], [-0.005, -0.002, 7.877], [0.003, 5.312, 7.882], [-1.532, 2.667, 7.88], [1.52, 2.659, 7.887], [-3.053, 5.364, 9.716], [-1.528, 2.622, 9.783], [-0.042, 5.334, 9.799], [1.544, 2.65, 9.802], [4.58, 2.647, 9.807], [-3.08, 3.567, 10.331], [-1.55, 6.208, 10.37], [-4.612, 6.184, 10.379], [3.057, 3.541, 10.405], [-0.012, 3.554, 10.513], [-2.999, 3.985, 12.136], [-4.389, 6.147, 12.296], [-0.652, 3.404, 12.449], [2.153, 3.781, 12.604], [-1.322, 6.421, 12.741], [0.302, 1.628, 14.658], [0.031, 4.607, 14.708], [3.19, 2.043, 14.905], [-2.903, 4.316, 14.843], [-1.041, 6.492, 16.779], [2.001, 3.864, 16.724], [-3.98, 6.175, 16.752], [-0.884, 3.452, 16.688], [0.229, 1.655, 18.701], [-2.829, 4.304, 18.679], [3.147, 2.026, 18.719], [0.093, 4.67, 18.709], [-1.057, 6.508, 20.631], [2.019, 3.854, 20.678], [-3.981, 6.155, 20.652], [-0.894, 3.471, 20.65]]}}, {"contact_face": "(111)", "contact_strains_percent": [0.2, -6.4], "area_angstrom2": 57.4, "formula": "C63Er20Si83", "electron_barrier_eV": 2.1, "hole_barrier_eV": 1.04, "interface_energy_J_per_m2": 1.8, "rough_electron_barrier_at_the_opposite_face_eV": 1.16, "k_mesh": [6, 4, 1], "largest_force_eV_per_angstrom": 0.101, "relaxation_settled": true, "thickest_mixed_layer_angstrom": 0.0, "contact_atoms": 40, "contact_atoms_over_3.6_angstrom_from_the_semiconductors": 24, "structure_from_the_learned_potential": {"lattice_angstrom": [[4.614, 2.664, 0.0], [-7.689, 7.991, 0.0], [-4.363, 2.229, 36.89]], "species": ["Er", "Er", "Si", "Si", "Si", "Si", "Er", "Er", "Er", "Er", "Si", "Si", "Si", "Si", "Si", "Si", "Si", "Si", "Si", "C", "C", "C", "C", "C", "C", "C", "Si", "Si", "Si", "Si", "Si", "Si", "Si", "C", "C", "C", "C", "C", "C", "C", "Si", "Si", "Si", "Si", "Si", "Si", "Si", "C", "C", "C", "C", "C", "C", "C", "Si", "Si", "Si", "Si", "Si", "Si", "Si", "C", "C", "C", "C", "C", "C", "C", "Si", "Si", "Si", "Si", "Si", "Si", "Si", "C", "C", "C", "C", "C", "C", "C", "Si", "Si", "Si", "Si", "Si", "Si", "Si", "C", "C", "C", "C", "C", "C", "C", "Si", "Si", "Si", "Si", "Si", "Si", "Si", "C", "C", "C", "C", "C", "C", "C", "Si", "Si", "Si", "Si", "Si", "Si", "Si", "C", "C", "C", "C", "C", "C", "C", "Si", "Si", "Si", "Si", "Si", "Si", "Si", "C", "C", "C", "C", "C", "C", "C", "Si", "Si", "Er", "Er", "Er", "Er", "Si", "Si", "Si", "Si", "Er", "Er", "Er", "Er", "Si", "Si", "Si", "Si", "Er", "Er", "Er", "Er", "Si", "Si", "Si", "Si", "Er", "Er"], "cartesian_positions_angstrom": [[-5.408, 8.332, -15.549], [-1.533, 4.338, -15.484], [-3.478, 10.312, -15.354], [0.402, 6.317, -15.367], [-1.207, 6.692, -13.623], [2.609, 2.62, -13.487], [-3.901, 5.962, -13.314], [-0.073, 1.94, -13.196], [-2.714, 9.113, -12.787], [1.307, 5.244, -12.778], [-5.342, 8.348, -12.712], [-1.366, 4.616, -12.479], [-4.638, 8.036, -10.431], [-1.481, 7.966, -10.443], [-3.016, 5.286, -10.429], [1.507, 2.697, -10.406], [-1.504, 2.638, -10.394], [0.021, 0.097, -10.407], [-0.106, 5.254, -10.293], [-3.046, 8.907, -9.886], [-4.57, 6.226, -9.836], [-3.107, 3.501, -9.83], [3.066, 3.545, -9.751], [1.552, 0.929, -9.727], [-1.558, 6.23, -9.727], [-0.022, 3.522, -9.667], [-3.066, 8.894, -7.924], [-4.598, 6.222, -7.908], [-3.085, 3.535, -7.886], [3.075, 3.551, -7.86], [-6.142, 8.895, -7.857], [-1.548, 6.224, -7.852], [-0.006, 3.54, -7.813], [-6.143, 7.1, -7.287], [0.003, 7.111, -7.273], [-3.081, 7.125, -7.272], [-4.596, 9.767, -7.258], [-1.557, 4.44, -7.251], [1.537, 4.439, -7.237], [-0.001, 1.765, -7.226], [0.0, 1.77, -5.339], [-6.148, 7.101, -5.367], [-4.605, 9.767, -5.355], [0.003, 7.108, -5.36], [-3.079, 7.115, -5.362], [1.54, 4.443, -5.342], [-1.546, 4.44, -5.348], [1.544, 0.884, -4.728], [-4.61, 6.218, -4.732], [-3.07, 8.883, -4.726], [-3.08, 3.555, -4.72], [-1.54, 6.221, -4.733], [3.075, 3.549, -4.718], [-0.003, 3.552, -4.723], [1.538, 0.888, -2.832], [-4.614, 6.215, -2.832], [-3.076, 8.879, -2.832], [-3.076, 3.552, -2.832], [-1.538, 6.215, -2.832], [3.076, 3.552, -2.832], [0.0, 3.552, -2.832], [-4.614, 7.991, -2.209], [-3.076, 5.327, -2.209], [-1.538, 7.991, -2.209], [-1.538, 2.664, -2.209], [0.0, 5.327, -2.209], [0.0, 0.0, -2.209], [1.538, 2.664, -2.209], [-4.614, 7.991, -0.315], [-3.076, 5.327, -0.315], [-1.538, 7.991, -0.315], [-1.538, 2.664, -0.315], [0.0, 5.327, -0.315], [0.0, 0.0, -0.315], [1.538, 2.664, -0.315], [1.538, 0.888, 0.315], [-4.614, 6.215, 0.315], [-3.076, 8.879, 0.315], [-3.076, 3.552, 0.315], [-1.538, 6.215, 0.315], [3.076, 3.552, 0.315], [0.0, 3.552, 0.315], [1.538, 0.888, 2.203], [-4.614, 6.215, 2.203], [-3.076, 8.879, 2.203], [-3.076, 3.552, 2.203], [-1.538, 6.215, 2.203], [3.076, 3.552, 2.203], [0.0, 3.552, 2.203], [0.0, 1.776, 2.826], [-6.152, 7.103, 2.826], [-4.614, 9.767, 2.826], [0.0, 7.103, 2.826], [-3.076, 7.103, 2.826], [1.538, 4.44, 2.826], [-1.538, 4.44, 2.826], [-0.001, 1.775, 4.723], [-6.15, 7.103, 4.723], [-4.614, 9.766, 4.725], [0.0, 7.1, 4.727], [-3.073, 7.103, 4.728], [1.538, 4.441, 4.725], [-1.54, 4.44, 4.728], [1.535, 0.887, 5.348], [-4.612, 6.211, 5.35], [-3.072, 8.879, 5.354], [-3.078, 3.551, 5.363], [-1.536, 6.214, 5.368], [3.075, 3.551, 5.349], [-0.002, 3.554, 5.349], [-4.605, 6.214, 7.24], [0.002, 3.55, 7.239], [3.075, 3.541, 7.244], [1.523, 0.879, 7.244], [-3.076, 8.89, 7.25], [-3.078, 3.55, 7.264], [-1.536, 6.207, 7.27], [-4.614, 7.987, 7.832], [-1.529, 2.658, 7.845], [1.527, 2.658, 7.843], [-1.529, 7.999, 7.869], [4.602, 2.664, 7.876], [-3.08, 5.327, 7.88], [0.003, 5.312, 7.897], [-4.628, 8.012, 9.719], [-1.54, 2.639, 9.737], [-1.554, 7.967, 9.763], [1.548, 2.638, 9.748], [-3.046, 5.307, 9.804], [0.017, 5.367, 9.825], [-0.021, 0.022, 9.824], [-6.148, 8.862, 10.358], [-3.118, 8.88, 10.38], [3.026, 3.54, 10.397], [-3.03, 3.554, 10.393], [-1.535, 6.233, 10.406], [-4.596, 6.253, 10.426], [0.004, 3.522, 10.436], [-3.901, 6.708, 12.203], [0.052, 2.95, 12.33], [1.994, 4.826, 12.364], [-1.897, 8.838, 12.447], [-5.078, 9.51, 12.434], [-1.429, 5.374, 12.747], [-0.095, 0.76, 13.3], [-4.103, 4.65, 13.358], [2.879, 3.744, 15.008], [-1.062, 7.711, 15.069], [-3.725, 7.03, 15.141], [0.204, 3.059, 15.186], [-3.154, 3.558, 15.828], [-6.969, 7.58, 15.843], [-5.025, 9.559, 15.995], [-1.224, 5.527, 15.997], [1.069, 1.917, 17.779], [-2.802, 5.903, 17.781], [-0.847, 7.862, 18.01], [3.02, 3.879, 17.984], [-0.306, 4.414, 18.58], [-4.14, 8.41, 18.57], [-6.8, 7.709, 18.798], [-2.975, 3.715, 18.787], [3.911, 2.748, 20.57], [0.053, 6.73, 20.592], [-2.609, 6.031, 20.795], [1.242, 2.052, 20.74]]}, "structure_relaxed_in_r2scan": {"lattice_angstrom": [[4.614, 2.664, 0.0], [-7.689, 7.991, 0.0], [-4.402, 2.172, 36.728]], "species": ["Er", "Er", "Si", "Si", "Si", "Si", "Er", "Er", "Er", "Er", "Si", "Si", "Si", "Si", "Si", "Si", "Si", "Si", "Si", "C", "C", "C", "C", "C", "C", "C", "Si", "Si", "Si", "Si", "Si", "Si", "Si", "C", "C", "C", "C", "C", "C", "C", "Si", "Si", "Si", "Si", "Si", "Si", "Si", "C", "C", "C", "C", "C", "C", "C", "Si", "Si", "Si", "Si", "Si", "Si", "Si", "C", "C", "C", "C", "C", "C", "C", "Si", "Si", "Si", "Si", "Si", "Si", "Si", "C", "C", "C", "C", "C", "C", "C", "Si", "Si", "Si", "Si", "Si", "Si", "Si", "C", "C", "C", "C", "C", "C", "C", "Si", "Si", "Si", "Si", "Si", "Si", "Si", "C", "C", "C", "C", "C", "C", "C", "Si", "Si", "Si", "Si", "Si", "Si", "Si", "C", "C", "C", "C", "C", "C", "C", "Si", "Si", "Si", "Si", "Si", "Si", "Si", "C", "C", "C", "C", "C", "C", "C", "Si", "Si", "Er", "Er", "Er", "Er", "Si", "Si", "Si", "Si", "Er", "Er", "Er", "Er", "Si", "Si", "Si", "Si", "Er", "Er", "Er", "Er", "Si", "Si", "Si", "Si", "Er", "Er"], "cartesian_positions_angstrom": [[-5.384, 8.364, -15.483], [-1.529, 4.374, -15.433], [-3.443, 10.336, -15.284], [0.427, 6.334, -15.324], [-1.174, 6.745, -13.557], [2.616, 2.674, -13.378], [-3.859, 5.999, -13.294], [-0.037, 1.954, -13.143], [-2.695, 9.144, -12.75], [1.367, 5.319, -12.766], [-5.309, 8.354, -12.708], [-1.282, 4.617, -12.57], [-4.654, 8.02, -10.406], [-1.495, 7.945, -10.447], [-3.045, 5.299, -10.46], [1.497, 2.683, -10.444], [-1.5, 2.616, -10.412], [0.001, 0.105, -10.428], [-0.11, 5.238, -10.318], [-3.058, 8.905, -9.887], [-4.592, 6.216, -9.822], [-3.112, 3.502, -9.846], [3.048, 3.529, -9.744], [1.539, 0.92, -9.714], [-1.564, 6.206, -9.732], [-0.028, 3.519, -9.671], [-3.067, 8.892, -7.923], [-4.603, 6.214, -7.903], [-3.091, 3.525, -7.899], [3.067, 3.538, -7.864], [-6.152, 8.89, -7.854], [-1.551, 6.215, -7.859], [-0.011, 3.53, -7.823], [-6.146, 7.096, -7.278], [0.001, 7.101, -7.273], [-3.081, 7.118, -7.271], [-4.602, 9.758, -7.25], [-1.563, 4.431, -7.253], [1.531, 4.432, -7.238], [-0.01, 1.76, -7.222], [-0.004, 1.768, -5.341], [-6.152, 7.097, -5.365], [-4.607, 9.763, -5.353], [0.002, 7.104, -5.363], [-3.08, 7.111, -5.363], [1.536, 4.438, -5.345], [-1.551, 4.436, -5.353], [1.541, 0.882, -4.728], [-4.613, 6.215, -4.734], [-3.073, 8.878, -4.725], [-3.082, 3.55, -4.721], [-1.54, 6.217, -4.736], [3.072, 3.546, -4.718], [-0.006, 3.551, -4.725], [1.538, 0.888, -2.832], [-4.614, 6.215, -2.832], [-3.076, 8.879, -2.832], [-3.076, 3.552, -2.832], [-1.538, 6.215, -2.832], [3.076, 3.552, -2.832], [0.0, 3.552, -2.832], [-4.614, 7.991, -2.209], [-3.076, 5.327, -2.209], [-1.538, 7.991, -2.209], [-1.538, 2.664, -2.209], [0.0, 5.327, -2.209], [0.0, 0.0, -2.209], [1.538, 2.664, -2.209], [-4.614, 7.991, -0.315], [-3.076, 5.327, -0.315], [-1.538, 7.991, -0.315], [-1.538, 2.664, -0.315], [0.0, 5.327, -0.315], [0.0, 0.0, -0.315], [1.538, 2.664, -0.315], [1.538, 0.888, 0.315], [-4.614, 6.215, 0.315], [-3.076, 8.879, 0.315], [-3.076, 3.552, 0.315], [-1.538, 6.215, 0.315], [3.076, 3.552, 0.315], [0.0, 3.552, 0.315], [1.538, 0.888, 2.203], [-4.614, 6.215, 2.203], [-3.076, 8.879, 2.203], [-3.076, 3.552, 2.203], [-1.538, 6.215, 2.203], [3.076, 3.552, 2.203], [0.0, 3.552, 2.203], [0.0, 1.776, 2.826], [-6.152, 7.103, 2.826], [-4.614, 9.767, 2.826], [0.0, 7.103, 2.826], [-3.076, 7.103, 2.826], [1.538, 4.44, 2.826], [-1.538, 4.44, 2.826], [-0.002, 1.774, 4.725], [-6.152, 7.102, 4.725], [-4.615, 9.765, 4.727], [-0.002, 7.101, 4.73], [-3.075, 7.103, 4.731], [1.537, 4.439, 4.727], [-1.542, 4.44, 4.731], [1.534, 0.885, 5.348], [-4.614, 6.212, 5.353], [-3.074, 8.879, 5.356], [-3.08, 3.55, 5.365], [-1.538, 6.214, 5.37], [3.074, 3.55, 5.35], [-0.003, 3.554, 5.35], [-4.608, 6.217, 7.246], [0.002, 3.549, 7.241], [3.076, 3.54, 7.245], [1.523, 0.88, 7.244], [-3.079, 8.891, 7.254], [-3.08, 3.552, 7.267], [-1.54, 6.211, 7.274], [-4.616, 7.989, 7.842], [-1.532, 2.657, 7.85], [1.526, 2.658, 7.845], [-1.531, 8.002, 7.881], [4.603, 2.665, 7.883], [-3.083, 5.33, 7.892], [-0.0, 5.312, 7.901], [-4.632, 8.017, 9.729], [-1.546, 2.646, 9.734], [-1.558, 7.976, 9.77], [1.547, 2.637, 9.742], [-3.054, 5.316, 9.813], [0.013, 5.37, 9.826], [-0.019, 0.022, 9.824], [-6.151, 8.87, 10.375], [-3.124, 8.888, 10.401], [3.018, 3.537, 10.411], [-3.033, 3.557, 10.406], [-1.532, 6.239, 10.423], [-4.598, 6.264, 10.449], [0.002, 3.514, 10.436], [-3.896, 6.742, 12.228], [0.045, 2.962, 12.323], [2.005, 4.817, 12.323], [-1.889, 8.804, 12.43], [-5.062, 9.528, 12.414], [-1.425, 5.387, 12.708], [-0.064, 0.765, 13.279], [-4.093, 4.647, 13.356], [2.888, 3.764, 14.983], [-1.053, 7.73, 15.059], [-3.699, 7.031, 15.103], [0.228, 3.078, 15.126], [-3.151, 3.568, 15.811], [-6.96, 7.592, 15.805], [-4.997, 9.54, 15.891], [-1.208, 5.518, 15.95], [1.066, 1.939, 17.706], [-2.804, 5.912, 17.739], [-0.84, 7.844, 17.971], [3.024, 3.871, 17.931], [-0.297, 4.421, 18.492], [-4.138, 8.421, 18.47], [-6.786, 7.691, 18.71], [-2.958, 3.693, 18.718], [3.898, 2.762, 20.481], [0.039, 6.739, 20.55], [-2.599, 5.993, 20.714], [1.249, 2.028, 20.652]]}}], "notes_on_the_results": {"notes": ["the search could add or remove atoms at the chemical potentials given, as if from a reservoir, and the interface energy includes what that gained; had the two crystals been their only source, with pure elements left over, the same cells would give 2.02 J/m², or less if those elements reacted in turn"]}, "run_times": ["structure search with the learned potential PET-MAD, 5 runs (120 to 179 atoms): 617 to 1,151 s each on 16 vCPUs (AMD EPYC).", "r²SCAN relaxation in our DFT code, 4 runs (120 to 179 atoms): 59 to 170 s each on 16 vCPUs (AMD EPYC, Intel Xeon).", "r²SCAN single point in our DFT code (179 atoms): 468 s on 16 vCPUs (AMD EPYC).", "r²SCAN single point in our DFT code, 3 runs (120 to 166 atoms): 111 to 243 s each on 16 vCPUs (AMD EPYC, Intel Xeon)."]}